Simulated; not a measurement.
{"formula": "Nb4AlC2As", "space_group": "P-6m2", "property": "Bader charges", "method": {"name": "r²SCAN, with Bader's analysis of the density", "program": "our DFT code", "known_error": "In our tests on over 100 crystals, our DFT code's and VASP's mean charges of an element differed by 0.01 e in the median, and by about 0.3 e at most, in perchlorates, where our DFT code's match a calculation with all the electrons."}, "notes": ["Sites are numbered by element in the order of the structure's list, and are given only where an element's atoms differ by 0.05 e or more.", "A Bader charge is not an oxidation state: in a salt it's usually smaller, and in an alloy it also counts how the atoms share the space.", "Our own script averages the atoms' charges, and gives any maximum of the density on a bond between two like atoms of a non-metal or metalloid to those atoms.", "Electrons between the atoms, as in an electride, count as an atom's unless the density has a maximum there."], "structure": {"cell": {"a": 3.23, "c": 12.856}, "sites": [["Nb", "2g", 0, 0, 0.3535], ["Nb", "2h", "1/3", "2/3", 0.17], ["Al", "1a", 0, 0, 0], ["C", "2i", "2/3", "1/3", 0.2598], ["As", "1d", "1/3", "2/3", 0.5]], "relaxed_in": "r²SCAN", "starting_structure": "a calculated one from the Open Quantum Materials Database"}, "values": {"mean_charges_e": {"Nb": 1.28, "Al": -0.3, "C": -1.86, "As": -1.08}, "charges_of_unlike_sites_e": {"Nb1": 1.46, "Nb2": 1.1}, "mean_basin_volumes_Å3": {"Nb": 13.7, "Al": 19.0, "C": 11.5, "As": 19.4}}, "ground_state": {"method": "r²SCAN", "program": "our DFT code", "energy_above_hull_meV_per_atom": 35, "magnetic_order": "none"}, "run_times": {"this_property": ["Our DFT code, r²SCAN single point with Bader charges (8 atoms, 900 k-points): 27 s on 4 vCPUs (AMD EPYC)."]}}